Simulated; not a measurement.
{"formula": "Ni5RuRh4", "space_group": "C2/m", "property": "relaxed structure and formation energy", "method": {"name": "r²SCAN", "program": "dft", "known_error": "On magnetic metals in our tests, it missed measured formation enthalpies by 0.08 eV per atom and volumes by 2% on average. Its competing phases and elements may have used any of our builds. Put on one zero, their energies agreed within 0.13 meV per atom in nine of ten, but about one magnetic run in fifty ended in another state."}, "notes": ["A learned potential took the relaxation's first steps, and DFT finished it. No distortion of lower symmetry was looked for, except any that an order of spins or orbitals brings, so the crystal may be unstable against one.", "The hull is built from a list of measured and predicted phases of these elements, in the same method. Most of those were relaxed by a learned potential and then loosely by DFT, which in a few left the potential's cell as it was.", "In our tests the cohesive energies of 22 transition metals missed by 0.4 eV per atom on average, and a compound carries its elements' errors in proportion.", "The states at the Fermi level are averaged over about 0.1 eV.", "A label such as Ni1 counts that element's sites, in the structure's order.", "The formation energy is relative to ferromagnetic fcc Ni, hcp Ru and fcc Rh.", "Our list of phases has no other structure of this formula, so none was compared.", "The calculation leaves out spin–orbit coupling, which is strong on Ru, and can change or remove the moments, and with them the order and any gap.", "r²SCAN can give a metal moments that are too large, or that the real one lacks, and can choose the wrong order."], "values": {"formation_energy_eV_per_atom": 0.054, "energy_above_hull_meV_per_atom": 57, "cohesive_energy_eV_per_atom": 5.08, "band_gap_eV": 0.0, "states_at_fermi_level_per_eV_per_atom": 1.0, "unenhanced_sommerfeld_coefficient_mJ_per_K2_per_mol_of_atoms": 2.36, "density_g_per_cm3": 10.84, "volume_Å3_per_atom": 12.35, "magnetic_order": "ferromagnetic", "kind_of_order_is_decided_in_this_method": true, "net_moment_μB_per_formula_unit": 7.39, "dimensions_of_bonding": 3, "is_polar": false, "nearest_neighbours_Å": {"Ni–Rh": 2.51, "Ni–Ni": 2.57, "Ni–Ru": 2.58}, "neighbours": {"Ni1": "6 Ni (4 at 2.57 and 2 at 2.63 Å), 4 Rh at 2.57 Å and 2 Ru at 2.58 Å [cuboctahedron]", "Ni2": "5 Ni (2 at 2.57, 2 at 2.61 and 1 at 2.63 Å) and 7 Rh (6 at 2.58 and 1 at 2.60 Å) [cuboctahedron]", "Ni3": "6 Rh at 2.51 to 2.66 Å, 4 Ni (2 at 2.57 and 2 at 2.61 Å) and 2 Ru at 2.61 Å [cuboctahedron]", "Ru": "6 Ni (2 at 2.58 and 4 at 2.61 Å) and 6 Rh at 2.60 Å [cuboctahedron]", "Rh1": "7 Ni (4 at 2.58, 2 at 2.60 and 1 at 2.62 Å), 4 Rh (2 at 2.60 and 2 at 2.64 Å) and 1 Ru at 2.60 Å [cuboctahedron]", "Rh2": "8 Ni at 2.51 to 2.66 Å, 2 Ru at 2.60 Å and 2 Rh at 2.64 Å [cuboctahedron]"}, "shortest_distances_of_other_pairs_Å": {"Ru–Ru": 3.67}, "lowest_mixture_of_other_formulas": [{"formula": "Ni4Rh", "space_group": "I4/m", "share_of_atoms": 0.625, "formation_energy_eV_per_atom": -0.002, "structure_is_from": "Alexandria"}, {"formula": "RuRh8", "space_group": "I4/mmm", "share_of_atoms": 0.225, "formation_energy_eV_per_atom": -0.002, "structure_is_from": "Alexandria"}, {"formula": "RuRh", "space_group": "P-3m1", "share_of_atoms": 0.15, "formation_energy_eV_per_atom": -0.008, "structure_is_from": "Alexandria"}], "energy_above_that_mixture_meV_per_atom": 57}, "structure": {"cell": {"a": 13.315, "b": 3.671, "c": 5.165, "beta": 101.89}, "sites": [["Ni", "2a", 0, 0, 0], ["Ni", "4i", 0.202, 0, 0.1005], ["Ni", "4i", 0.4009, 0, 0.7061], ["Ru", "2c", 0, 0, 0.5], ["Rh", "4i", 0.1998, 0, 0.599], ["Rh", "4i", 0.4014, 0, 0.1915]], "relaxed_in": "r²SCAN", "before_relaxation": {"source": "a calculated one from the Alexandria database", "space_group": "C2/m", "cell": {"a": 13.412, "b": 3.729, "c": 5.186, "beta": 102}, "sites": [["Ni", "2a", 0, 0, 0], ["Ni", "4i", 0.2004, 0, 0.1029], ["Ni", "4i", 0.4018, 0, 0.6976], ["Ru", "2c", 0, 0, 0.5], ["Rh", "4i", 0.2002, 0, 0.6023], ["Rh", "4i", 0.4007, 0, 0.1888]]}}, "run_times": {"relaxation_and_ground_state": ["The learned potential PET-OMat, first guess at the structure, which DFT may not use (10 atoms): 10 s on 4 vCPUs (AMD EPYC).", "r²SCAN single point, 2 runs (10 atoms): 25 s (80 k-points, spin-polarised) and 27 s (405 k-points, light settings) on 4 vCPUs (Intel Xeon).", "r²SCAN single point, 14 runs (10 atoms): from 11 s (405 k-points, spin-polarised, light settings) to 48 s (756 k-points, spin-polarised) on 16 vCPUs, summing to 4.9 min.", "r²SCAN relaxation, 3 runs (10 atoms): from 13 s (336 k-points, 6 steps) to 29 s (756 k-points, spin-polarised, 4 steps) on 16 vCPUs (AMD EPYC), summing to 60 s.", "r²SCAN single point with band energies, 2 runs (10 atoms, 756 k-points, bands at 244 k-points, spin-polarised): 26 to 60 s each on 16 vCPUs.", "Together these used 2.0 vCPU-hours."]}}